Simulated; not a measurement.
{"formula": "ScAu", "space_group": "Cmcm", "property": "plasma frequency and Fermi velocity", "method": {"name": "r²SCAN", "program": "The DFT code and BoltzTraP2 26.3.1", "known_error": "In our tests on 28 metals, its plasma frequencies missed the measured ones by 13% in the median and were mostly too high, most of all in the magnets Fe and FeSn, at 1.7 and 2.6 times the measured."}, "notes": ["BoltzTraP2 interpolated the bands from 1050 irreducible k-points. The sums over the Fermi surface are at 300 K, without spin–orbit coupling. The plasma frequency is Drude's, unscreened. All electrons are taken to have one mean free path λ, which isn't calculated. Correlations that make electrons heavier are left out."], "structure": {"cell": {"a": 3.39, "b": 10.491, "c": 4.489}, "sites": [["Sc", "4c", 0, 0.1422, 0.25], ["Au", "4c", 0, 0.4114, 0.25]], "relaxed_in": "r²SCAN", "starting_structure": "a calculated one from the Alexandria database"}, "values": {"plasma_frequency_eV": 3.66, "rms_fermi_velocity_1e5_m_per_s": 3.46, "resistivity_times_mean_free_path_1e-16_ohm_m2": 14.1, "lowest_plasma_frequency_eV": 2.98, "highest_plasma_frequency_eV": 4.24, "resistivity_times_mean_free_path_along_best_axis_1e-16_ohm_m2": 12.5, "resistivity_times_mean_free_path_along_worst_axis_1e-16_ohm_m2": 17.1}, "ground_state": {"method": "r²SCAN", "program": "dft", "energy_above_hull_meV_per_atom": 0, "magnetic_order": "none"}, "notes_on_the_results": {"notes": ["The plasma frequency is 4.24 eV along a, 3.65 along c and 2.98 along b, with a root mean square of 3.66. On their own k-mesh, these sums have 0.85 states per eV and atom at the Fermi level.", "The resistivity times λ is 12.5 × 10⁻¹⁶ Ω m² along a, 13.5 along c and 17.1 along b, with a harmonic mean of 14.1."]}, "run_times": {"this_property": ["r²SCAN single point with band energies, 4 runs (4 atoms, 576 k-points): from 13 s (bands at 168 k-points) to 30 s (bands at 320 k-points) on 4 vCPUs (Intel Xeon), summing to 93 s.", "r²SCAN single point with band energies (4 atoms, 576 k-points, bands at 1,050 k-points): 11 s on 16 vCPUs (Intel Xeon).", "BoltzTraP2, band interpolation and Boltzmann transport, 3 runs (4 atoms, 4 bands): from 6 s (168 irreducible k-points) to 12 s (1,050 irreducible k-points) on 4 vCPUs (AMD EPYC), summing to 26 s.", "Together these used 11 vCPU-minutes."]}}